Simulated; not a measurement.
{"formula": "Ca3(SO4)3·2H2O", "space_group": "C2", "property": "spin–orbit splittings at the band edges", "method": {"name": "r²SCAN with spin–orbit coupling", "program": "dft", "known_error": "In our tests on 11 semiconductors with no atom heavier than tellurium, r²SCAN's split-off energies were typically 5% under the measured ones (in Carrier and Wei, arXiv:cond-mat/0403409), while its gaps are usually too narrow, and its spin splittings have had only one test against measurement (Sakano et al., arXiv:1205.3005)."}, "notes": ["The bands, and so the gap, were made self-consistent with spin–orbit coupling, with no atom moved.", "The remaining notes are on the crystal's structure and ground state.", "The gap in r²SCAN is typically 20 to 30% too narrow, by our tests."], "values": {"r²SCAN_gap_without_the_coupling_eV": 6.68, "r²SCAN_gap_with_the_coupling_eV": 6.68, "valence_top_at": "Γ", "conduction_bottom_at": "Γ", "valence_spin_splitting_meV": 0, "valence_spin_splitting_coefficient_α_eV_Å": "under 0.05", "conduction_spin_splitting_meV": 0, "conduction_spin_splitting_coefficient_α_eV_Å": "under 0.05"}, "structure": {"cell": {"a": 11.903, "b": 6.993, "c": 6.344, "beta": 90.98}, "sites": [["Ca", "2a", 0, 0, 0], ["Ca", "4c", 0.2181, 0.6662, 0.3273], ["H", "4c", 0.008, 0.3829, 0.324], ["H", "4c", 0.0127, 0.5591, 0.8133], ["S", "2b", 0, 0.011, 0.5], ["S", "4c", 0.2234, 0.6744, 0.826], ["O", "4c", 0.0465, 0.4873, 0.2567], ["O", "4c", 0.0642, 0.8922, 0.352], ["O", "4c", 0.0745, 0.1334, 0.6327], ["O", "4c", 0.1244, 0.7289, 0.9535], ["O", "4c", 0.1822, 0.1472, 0.0216], ["O", "4c", 0.2006, 0.4985, 0.7049], ["O", "4c", 0.2468, 0.8262, 0.6714]], "relaxed_in": "r²SCAN", "starting_structure": "a calculated one from the Open Quantum Materials Database"}, "ground_state": {"method": "r²SCAN", "program": "dft", "energy_above_hull_meV_per_atom": 17, "magnetic_order": "none"}, "notes_on_the_results": {"notes": ["Without the coupling, neither edge is a threefold level that lies clear of the other bands, so no split-off energy is given.", "Spins at the valence edge: the band's two branches lie within 1 meV of each other. Near Γ they have no splitting that is linear in k, or one with a coefficient under 0.05 eV Å. The fit gives about 0.005, which is too small to be resolved here.", "Spins at the conduction edge: the band's two branches lie within 1 meV of each other. Near Γ they have no splitting that is linear in k, or one with a coefficient under 0.05 eV Å."]}, "run_times": {"this_property": ["r²SCAN+SOC single point with band energies (24 atoms, 36 k-points, with a search for the band edges over many further k-points): 91 s on 16 vCPUs (Intel Xeon)."]}}